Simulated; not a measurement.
{"formula": "Fr3Cu2Cl6", "space_group": "I4/mmm", "property": "band gap", "method": {"name": "HSE06, without phonons or spin–orbit coupling", "program": "dft", "known_error": "In our tests HSE06 left no gap in two magnets that are measured to have one of about 1 eV or more."}, "notes": ["The calculation keeps the crystal's symmetry, so it could miss a gap that needs orbitals or charges to order, or atoms to pair.", "The remaining notes are on the crystal's structure and ground state.", "Nearly all the compounds of Fr from which the hull is built are copies of like elements' compounds, so a missing competing phase is likelier than usual.", "r²SCAN binds monovalent Cu in halides too weakly against divalent Cu and the metal, by 0.3 to 0.5 eV for each Cu atom in our tests against measurement. So it makes the real CuCl, CuBr and CuI unstable, and halides with less Cu too stable.", "Without a U, r²SCAN+rVV10 can turn an insulating oxide or halide with moments into a metal.", "r²SCAN+rVV10 can give a metal moments that are too large, or that the real one lacks, and can choose the wrong order."], "caution": "The crystal's structure or ground state is in some doubt; see the notes after the results.", "values": {"band_gap_eV": 0.0, "sizes_of_the_largest_moments_within_atomic_spheres_μB": {"Cu": 0.33}}, "structure": {"cell": {"a": 4.841, "c": 28.352}, "sites": [["Fr", "2a", 0, 0, 0], ["Fr", "4e", 0, 0, 0.1839], ["Cu", "4e", 0, 0, 0.3943], ["Cl", "4e", 0, 0, 0.31], ["Cl", "8g", 0, 0.5, 0.0901]], "relaxed_in": "r²SCAN+rVV10", "starting_structure": "a guess, made by putting other elements into another crystal's structure, with its cell estimated from like compounds, by learned potentials and a fit to DFT's volumes"}, "ground_state": {"method": "r²SCAN+rVV10", "program": "dft", "energy_above_hull_meV_per_atom": 36, "band_gap_eV": 0.0, "band_gap_with_spin_orbit_eV": 0.0, "magnetic_order": "antiferromagnetic"}, "notes_on_the_results": {"notes": ["The remaining notes are on the crystal's structure and ground state.", "In its magnetic order, a distortion shifts atoms by up to 0.02 Å, which is averaged out in the structure that is given."]}, "run_times": {"this_property": ["HSE06 single point with band energies (22 atoms, 10 k-points, bands at 3 k-points, spin-polarised): 66 s on 32 vCPUs (Intel Xeon).", "PBEsol+U single point (22 atoms, 6 k-points, spin-polarised): 53 s on 4 vCPUs (Intel Xeon).", "HSE06 single point (22 atoms, 10 k-points, spin-polarised): 55 s on 32 vCPUs (Intel Xeon).", "Together these used 68 vCPU-minutes."]}}